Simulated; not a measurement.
{"formula": "K2GeBr2Cl2", "space_group": "I4/mmm", "property": "refractive index and optical absorption", "method": {"name": "r²SCAN+rVV10 by independent particles, moved to HSE06's gap, without excitons, local fields, phonons or spin–orbit coupling", "program": "dft", "known_error": "In our tests on 54 crystals with direct gaps over 1.2 eV, it missed the refractive index measured below the gap by 3% on average, while Abbe numbers were about a quarter too high, and absorption near the edge was often only half the measured."}, "notes": ["The onsets share the error of HSE06's gap. In our tests on 31 oxides and halides of Zn, Cd, Ga, In, Ge, Sn or Sb, HSE06's gap was nearly always narrower than the measured one, by 0.55 eV on average.", "Coordinates of k are in the reciprocal axes of the conventional cell.", "The remaining notes are on the crystal's structure and ground state.", "The gap of a halide in r²SCAN+rVV10 is typically 25 to 35% too narrow, by our tests."], "caution": "Some of these results are doubtful; see the notes after them.", "values": {"refractive_index_at_long_wavelengths": 2.07, "electronic_permittivity": 4.3, "refractive_index_at_589_nm": 2.39, "refractive_index_at_589_nm_by_polarisation": {"across c": 2.57, "along c": 2.04}, "birefringence_at_long_wavelengths": 0.186, "birefringence_at_589_nm": 0.537, "abbe_number": null, "onset_of_direct_absorption_at_1_per_μm_eV": 1.93, "onset_above_band_gap_eV": 0.0, "onset_of_direct_absorption_at_10_per_μm_eV": 2.04, "direct_absorption_at_589_nm_per_μm": 11, "efficiency_of_an_ideal_solar_cell_0.5_μm_thick_by_direct_absorption_percent": 24.3}, "structure": {"cell": {"a": 5.121, "c": 16.476}, "sites": [["K", "4e", 0, 0, 0.3647], ["Ge", "2a", 0, 0, 0], ["Br", "4e", 0, 0, 0.1688], ["Cl", "4c", 0, 0.5, 0]], "relaxed_in": "r²SCAN+rVV10", "starting_structure": "a calculated one from the Open Quantum Materials Database"}, "ground_state": {"method": "r²SCAN+rVV10", "program": "dft", "energy_above_hull_meV_per_atom": 40, "magnetic_order": "none"}, "notes_on_the_results": {"notes": ["Every transition is moved up by 0.45 eV, which makes the least direct gap 1.93 eV, as in HSE06. That is also its band gap.", "The transition across r²SCAN+rVV10's least direct gap, at the zone-boundary point k = (0.5, 0.5, 0), is allowed: its Kane energy 2|p|²/m is 4.12 eV, as a mean over polarisations (6.2 across c and 0.00 along c). Another strong transition lies only 0.09 eV higher, and isn't counted.", "Some polarisation reaches 1 per μm at 1.93 eV, and at 3.17 eV all of them do, a spread of 1.24 eV. By axis, it is first reached at 1.93 eV across c and 3.17 eV along c.", "Up to 9 eV, the mean ε₂, smoothed by 0.1 eV, has peaks of 2.3 at 2.2 eV, 3.2 at 3.7 eV, 4.1 at 5.6 eV and 3.5 at 8.4 eV.", "Light of 589 nm lies above the direct gap, so the index there is the real part of a complex one, which we haven't tested and which can change fast with the wavelength. The mean index doesn't rise from 656 nm to 486, where it is 2.49 and 2.14, so it has no Abbe number.", "Sunlight (AM1.5G) offers 16.3 mA/cm² above the band gap of 1.93 eV, of which a film 500 nm thick on a mirror, with no reflection at its front, absorbs 16.2. With only the radiative loss of a perfect absorber with that gap, a film's efficiency would be 24.3%.", "Spin–orbit coupling, which is left out, narrows the band gap by 0.06 eV, and may move the onsets by as much."]}, "run_times": {"this_property": ["HSE06 single point with band energies (7 atoms, 64 k-points, bands at 1 k-point): 12 s on 16 vCPUs (Intel Xeon).", "r²SCAN+rVV10 single point with independent-particle optics (7 atoms, 72 k-points, 69 bands, k·p interpolation between the k-points): 25 s on 4 vCPUs (Intel Xeon).", "r²SCAN+rVV10 single point with independent-particle optics (7 atoms, 72 k-points, 1 k-point for the optics, 12 empty bands): 16 s on 4 vCPUs (Intel Xeon).", "Together these used 5.9 vCPU-minutes."]}}